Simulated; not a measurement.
{"formula": "CeNiBeSi2", "space_group": "I-4m2", "property": "band gap", "method": {"name": "HSE06, without phonons or spin–orbit coupling", "program": "dft", "known_error": "In our tests HSE06 closed several narrow gaps, of up to 0.3 eV, and an optical one of 0.75 eV. A zero can also be false where the real crystal has a lower symmetry."}, "notes": ["The remaining notes are on the crystal's structure and ground state.", "r²SCAN leaves the 4f electron of trivalent Ce at the Fermi level, which can make an insulator a metal. A partly filled 4f shell has several states in r²SCAN, and a calculation can end in one that is up to 0.1 eV per atom above the lowest.", "r²SCAN can give a metal moments that are too large, or that the real one lacks, and can choose the wrong order."], "caution": "Some of these results are doubtful; see the notes after them.", "structure": {"cell": {"a": 3.977, "c": 9.643}, "sites": [["Ce", "2a", 0, 0, 0], ["Ni", "2c", 0, 0.5, 0.25], ["Be", "2d", 0, 0.5, 0.75], ["Si", "4e", 0, 0, 0.373]], "relaxed_in": "r²SCAN", "starting_structure": "a calculated one from the Alexandria database"}, "values": {"band_gap_eV": 0.0}, "ground_state": {"method": "r²SCAN", "program": "dft", "energy_above_hull_meV_per_atom": 18, "band_gap_eV": 0.0, "magnetic_order": "antiferromagnetic", "kind_of_order_is_decided_in_this_method": false}, "notes_on_the_results": {"notes": ["The moments change markedly in HSE06: one on Ce is 0.96 μB and has turned over, against 0.66 μB in r²SCAN.", "The remaining notes are on the crystal's structure and ground state.", "The magnetic order is undecided, since the lowest states are too close to rank with confidence.", "In its magnetic order, a distortion shifts atoms by up to 0.02 Å, which is averaged out in the structure that is given."]}, "run_times": {"this_property": ["HSE06 single point with band energies (10 atoms, 135 k-points, bands at 13 k-points, spin-polarised): 3.2 h on 16 vCPUs (Intel Xeon).", "PBEsol+U single point, 2 runs (10 atoms, 25 k-points, spin-polarised): 20 to 36 s each on 4 vCPUs (Intel Xeon).", "PBEsol+U search for the lowest filling of the orbitals (10 atoms, 25 k-points, spin-polarised, light settings): 38 s on 4 vCPUs (Intel Xeon).", "HSE06 single point with band energies, with its SCF unconverged, 2 runs (10 atoms, 135 k-points, bands at 13 k-points, spin-polarised): 93 s to 8.2 min each on 16 vCPUs (Intel Xeon).", "Together these used 53 vCPU-hours."]}}